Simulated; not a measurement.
{"formula": "BaGa2Ge2O8", "space_group": "P2_1/c", "property": "relaxed structure and ground state", "method": {"name": "PBE+D3", "program": "dft", "in_general": "The crystal is relaxed with density functional theory in a plane-wave PAW code, using PBE+D3, with spin. That is PBE, a GGA functional, with the D3(BJ) correction for dispersion forces. DFT starts from a learned potential's guess (PET-MAD or PET-OMat) where that lies near the starting structure, and from the starting structure too where the guess goes far. A few collinear magnetic orders are tried wherever a moment survives, and the relaxation keeps the starting symmetry unless such an order lowers it. All this is at 0 K, for perfectly ordered crystals, without zero-point energy, spin–orbit coupling or a Hubbard U."}, "values": {"volume_Å3_per_atom": 15.94, "density_g_per_cm3": 4.41, "formation_energy_eV_per_atom": -2.046, "band_gap_eV": 3.35, "least_direct_gap_eV": 3.35, "magnetic_order": "none"}, "structure": {"cell": {"a": 8.847, "b": 10.006, "c": 9.362, "beta": 90.34}, "sites": [["Ba", "4e", 0.25, 0.0873, 0.1128], ["Ga", "4e", 0.0725, 0.6922, 0.0598], ["Ga", "4e", 0.4319, 0.0797, 0.73], ["Ge", "4e", 0.0633, 0.0832, 0.7369], ["Ge", "4e", 0.4376, 0.6966, 0.0632], ["O", "4e", 0.006, 0.0782, 0.302], ["O", "4e", 0.0621, 0.6322, 0.6245], ["O", "4e", 0.0663, 0.1927, 0.5901], ["O", "4e", 0.2446, 0.0877, 0.8194], ["O", "4e", 0.2611, 0.6417, -0.0001], ["O", "4e", 0.4262, 0.1916, 0.5748], ["O", "4e", 0.438, 0.6348, 0.6228], ["O", "4e", 0.4939, 0.0907, 0.2979]], "relaxed_in": "PBE+D3", "starting_structure": "a measured one from the Crystallography Open Database", "before_relaxation": {"space_group": "P2_1/c", "cell": {"a": 8.77, "b": 9.903, "c": 9.349, "beta": 90.36}, "sites": [["Ba", "4e", 0.2498, 0.0882, 0.1088], ["Ga", "4e", 0.07, 0.6933, 0.0609], ["Ga", "4e", 0.433, 0.0795, 0.7306], ["Ge", "4e", 0.0633, 0.0821, 0.7352], ["Ge", "4e", 0.4376, 0.6963, 0.0633], ["O", "4e", 0.0068, 0.0789, 0.3026], ["O", "4e", 0.058, 0.6343, 0.6239], ["O", "4e", 0.0625, 0.1928, 0.589], ["O", "4e", 0.2442, 0.0867, 0.8146], ["O", "4e", 0.2581, 0.6471, 0.0056], ["O", "4e", 0.4311, 0.1907, 0.5769], ["O", "4e", 0.442, 0.6352, 0.6218], ["O", "4e", 0.4938, 0.0883, 0.301]]}}, "measured": ["Measured at an unlisted temperature: a = 8.770 Å, b = 9.903 Å, c = 9.349 Å and β = 90.36° (Calleri and Gazzoni, Acta Crystallographica B 32, 1196, 1976; COD 2106905). The relaxed volume is 2.1% larger. In the measured cell, the relaxed fractional coordinates put every atom within 0.08 Å of its measured place."], "notes_on_the_results": {"notes": ["Relaxed BaGa₂Ge₂O₈: space group P2_1/c, 52 atoms in the primitive cell, 15.94 Å³ per atom, 4.41 g/cm³", "Neighbours: Ba has 7 O at 2.73 to 2.80 Å [2 more O at 3.56 to 3.58 Å]. Ga1 and Ga2 have 4 O at 1.83 to 1.87 Å [GaO₄ tetrahedron, angles 99 to 117°]. Ge1 and Ge2 have 4 O at 1.76 to 1.78 Å [GeO₄ tetrahedron, angles 101 to 115°]. O1, O2, O3, O4, O6, O7 and O8 have 1 Ge at 1.76 to 1.78 Å, 1 Ga at 1.84 to 1.87 Å (Ge–O–Ga 121 to 127°) and 1 Ba at 2.73 to 2.80 Å. O5 has 1 Ge at 1.76 Å and 1 Ga at 1.83 Å (Ge–O–Ga 128°). The shortest Ga–Ge distance is 3.17 Å, Ba–Ge 3.55 Å and Ba–Ga 3.58 Å.", "Formation energy: −2.046 eV per atom, from bcc Ba (space group Im-3m), α-Ga (space group Cmce), Ge (space group Fd-3m) and O₂ molecules.", "Magnetism: no moments survive from a start with parallel spins.", "Band gap (PBE+D3): 3.35 eV, direct, at Γ."]}, "run_times": {"this_calculation": ["The learned potential PET-MAD, first guess at the structure, which DFT may not use (52 atoms): 20 s on 4 vCPUs (AMD EPYC).", "PBE+D3 single point, 2 runs (52 atoms): 16 s (54 k-points) and 31 s (16 k-points, spin-polarised) on 16 vCPUs.", "PBE+D3 relaxation (52 atoms, 16 k-points, 7 steps): 31 s on 16 vCPUs (Intel Xeon).", "PBE+D3 single point with band energies, 2 runs (52 atoms, 16 k-points): 13 s (bands at 10 k-points) and 68 s (bands at 59 k-points) on 16 vCPUs.", "s-dftd3, D3 dispersion energies at several volumes (52 atoms): 1 s on 4 vCPUs (AMD EPYC).", "Together these used 44 vCPU-minutes."]}}